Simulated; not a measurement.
{"formula": "ZrSn2F8", "space_group": "C2/m", "property": "refractive index and optical absorption", "method": {"name": "r²SCAN+rVV10 by independent particles, moved to HSE06's gap, without excitons, local fields, phonons or spin–orbit coupling", "program": "dft", "known_error": "In our tests on 54 crystals with direct gaps over 1.2 eV, it missed the refractive index measured below the gap by 3% on average, while Abbe numbers were about a quarter too high, and absorption near the edge was often only half the measured."}, "notes": ["Local fields would lower the index and the absorption most for light polarised perpendicular to its layers. In our tests on four layered semiconductors, that index less the one within the layers was 0.2 to 0.6 too high, so a large birefringence may be half the real one, and a small one many times too small or of the wrong sign.", "The onsets rest on HSE06's gap, which is too narrow in such halides, and leave out excitons, which lower a real edge and so take back part of that error. In our tests on five, that gap lay from 1.5 eV under the measured edge of absorption to 0.3 above it.", "The remaining notes are on the crystal's structure and ground state.", "The gap of a halide in r²SCAN+rVV10 is typically 25 to 35% too narrow, by our tests."], "structure": {"cell": {"a": 14.858, "b": 3.859, "c": 5.583, "beta": 112}, "sites": [["Zr", "2a", 0, 0, 0], ["Sn", "4i", 0.3248, 0, 0.3523], ["F", "4i", 0.0959, 0, 0.3922], ["F", "4i", 0.1278, 0, 0.9545], ["F", "4i", 0.2803, 0, 0.6779], ["F", "4i", 0.5013, 0, 0.7978]], "relaxed_in": "r²SCAN+rVV10", "starting_structure": "a calculated one from the Alexandria database"}, "values": {"refractive_index_at_long_wavelengths": 1.82, "electronic_permittivity": 3.32, "refractive_index_at_589_nm": 1.86, "refractive_index_at_589_nm_by_polarisation": {"at 4° from c": 1.85, "along b": 1.86, "nearly perpendicular to the bc plane": 1.88}, "birefringence_at_long_wavelengths": 0.026, "birefringence_at_589_nm": 0.031, "abbe_number": 31, "onset_of_direct_absorption_at_1_per_μm_eV": 5.11, "onset_above_band_gap_eV": 0.06, "onset_of_direct_absorption_at_10_per_μm_eV": 5.22, "direct_absorption_at_589_nm_per_μm": 0, "efficiency_of_an_ideal_solar_cell_0.5_μm_thick_by_direct_absorption_percent": 0.0}, "ground_state": {"method": "r²SCAN+rVV10", "program": "dft", "energy_above_hull_meV_per_atom": 75, "magnetic_order": "none"}, "notes_on_the_results": {"notes": ["Every transition is moved up by 0.90 eV, which makes the least direct gap 5.11 eV, as in HSE06. The band gap in HSE06 is 5.06 eV, and without phonons nothing is absorbed between the two.", "The transition across r²SCAN+rVV10's least direct gap, at Γ, is allowed: its Kane energy 2|p|²/m is 1.92 eV, as a mean over polarisations. That is summed over the 2 transitions within about 0.03 eV of the lowest.", "The polarisations' onsets lie close together: their spread, from where one reaches 1 per μm to where all do, is 0.06 eV.", "Up to 12 eV, the mean ε₂, smoothed by 0.1 eV, has peaks of 2.7 at 5.4 eV, 4.4 at 6.3 eV, 3.1 at 7.8 eV and 5.0 at 8.7 eV.", "The remaining notes are on the crystal's structure and ground state.", "Another structure of this formula, one from Alexandria in space group C2/m too but with its atoms arranged differently, lies 26 meV per atom below the crystal."]}, "run_times": {"this_property": ["HSE06 single point with band energies (11 atoms, 48 k-points, bands at 5 k-points): 15 s on 16 vCPUs (AMD EPYC).", "r²SCAN+rVV10 single point with independent-particle optics (11 atoms, 135 k-points, 86 bands, k·p interpolation between the k-points): 29 s on 4 vCPUs (AMD EPYC).", "r²SCAN+rVV10 single point with independent-particle optics (11 atoms, 135 k-points, 1 k-point for the optics, 25 empty bands): 17 s on 4 vCPUs (AMD EPYC).", "Together these used 7.1 vCPU-minutes."]}}